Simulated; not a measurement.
{"formula": "Ca4PdO6", "space_group": "R-3c", "property": "band gap under pressure", "method": {"name": "r²SCAN, from cells of slightly less and more volume with the shape and atoms relaxed, at 0 K", "program": "dft", "known_error": "In our tests of r²SCAN on nine mostly stiff crystals without moments, the gap's dE/d ln V was on average 1.0 eV from the measured one and its dE/dP 7 meV per GPa, though a soft crystal's error per GPa can be many times that."}, "notes": ["The remaining notes are on the crystal's structure and ground state.", "In our tests on compounds of Rh, Ir, Pd, Pt or Au with oxygen or a halogen, the gap in r²SCAN was typically 30 to 50% narrower than HSE06's, which may itself be too wide."], "caution": "Some of these results are doubtful; see the notes after them.", "values": {"gap_slope_with_pressure_meV_per_GPa": 6.2, "gap_slope_with_log_volume_eV": -0.74, "least_direct_gap_slope_with_log_volume_eV": -0.74, "hydrostatic_bulk_modulus_GPa": 119}, "structure": {"cell": {"a": 9.28, "c": 11.182}, "sites": [["Ca", "6a", 0, 0, 0.25], ["Ca", "18e", 0.3662, 0, 0.25], ["Pd", "6b", 0, 0, 0], ["O", "36f", 0.0331, 0.1917, 0.3957]], "relaxed_in": "r²SCAN", "starting_structure": "a calculated one from the Materials Project"}, "ground_state": {"method": "r²SCAN", "program": "dft", "energy_above_hull_meV_per_atom": 0, "band_gap_eV": 2.25, "magnetic_order": "none"}, "notes_on_the_results": {"notes": ["With 2% less and more volume (steps of 0.02 in ln V), and the shape and atoms relaxed, the pressure changes by +2.49 and −2.27 GPa, which is a bulk modulus of 119 GPa. Each 1% of volume changes a by 0.38% and c by 0.23%.", "The r²SCAN gap changes by +14 meV when squeezed and by −16 meV when stretched, so dE/d ln V is −0.74 eV and dE/dP is 6.2 meV per GPa.", "The gap stays direct, so the least direct gap has nearly the same slope.", "A slope of under 1 eV in the volume is within the method's error, so even its sign is unsure."]}, "run_times": {"this_property": ["r²SCAN relaxation in a fixed cell, 5 runs (22 atoms, 128 k-points): from 9 s (1 step) to 14 s (4 steps) on 16 vCPUs (AMD EPYC), summing to 56 s.", "r²SCAN single point with band energies, 3 runs (22 atoms, 32 k-points, bands at 24 k-points): 16 to 18 s each on 4 vCPUs (AMD EPYC), summing to 50 s.", "Together these used 18 vCPU-minutes."]}}